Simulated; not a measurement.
{"material": "AlN with Sc on 33.3% of the cation sites, as a (0001) film at -3% biaxial strain", "wanted": "its permittivity, stiffness and piezoelectric constants", "series": ["AlN with n Sc on cation sites, in a cell of 48 formula units, as a film at -3% strain: the number n changes", "AlN with 16 Sc on cation sites, in a cell of 48 formula units, as a film: the strain changes", "AlN with 16 X on cation sites, in a cell of 48 formula units, as a film at -3% strain: the element X changes"], "method": "Plane-wave PAW DFT in our DFT code, at 0 K, in a neutral periodic cell of 48 formula units, Al32Sc16N48, with a smooth cutoff centred at 570 eV (510 in HSE06). Structures were searched with the learned potential PET-MAD, and relaxed on the forces of r²SCAN+rVV10. The cations are in one fixed quasi-random arrangement. The film is a bulk cell with no surfaces, whose plane is held at this strain from the same composition's stress-free wurtzite phase (positive is tensile). Its height is free. Values in r²SCAN, PBEsol and LDA are each relaxed again in that functional, on its own lattice. Gaps are between the last filled and the first empty level on four k-points that include Γ, after a search for lower electronic states, and HSE06's are on the r²SCAN+rVV10 structures. Optical permittivities and Born charges are by perturbation theory, on k-points that our DFT code refines. The ions' harmonic response, the stiffness and the Berry phases are by finite differences on the k-point (¼, ¼, ¼).", "definitions": "Permittivities are relative and at fixed strain, stiffnesses are at fixed field, and piezoelectric constants are the proper ones. All are those of one domain, with no part from moving walls, hopping defects or a change of phase. Axis 3 is c, from a cation to the anion that it bonds along c, and the tensors are averaged about it. d33f = e33/C33 and e31f = e31 − e33·C13/C33 are a clamped film's, kt² = e33²/(e33² + ε₀·ε33·C33), and the sound speed is the longitudinal one at open circuit. Stiffnesses are the slopes of the stress in the strained state, and C13 is that of σ3. The effective polar frequency is that at which one vibration with all the Born charges' strength would give the ions' part of the permittivity. The shifts are means along axis 3, for a field or a strain along it, and linearity is tested only there. Coordinations are Hoppe's effective ones.", "known_errors": ["Mean errors of r²SCAN+rVV10 against measurements at room temperature, with marks that were set beforehand: undoped wurtzites' stiffness, 5% on 15 values (mark 10%); undoped wurtzites' piezoelectric constants, 17% on 6 values (mark 20%); undoped wurtzites' static permittivity, 8% on 5 values (mark 15%); AlScN's stiffness, 5% on 14 values (mark 10%) and 8% on 6 changes with doping (mark 50%); AlScN's piezoelectric constants e, 10% on 11 values (mark 20%) and 22% on 2 changes with doping (mark 50%); AlScN's piezoelectric constants d, 13% on 7 values (mark 30%); d33 in wurtzite alloys other than AlScN, 57% on 4 values (mark 30%), which misses; their gain in d33, 37% on 6 changes with doping (mark 50%); AlN alloys' coupling, 36% on 7 values (mark 30%) and 65% on 2 changes with doping (mark 50%), which misses; AlN alloys' sound speed, 6% on 5 values (mark 7%) and 20% on 3 changes with doping (mark 50%); AlN alloys' static permittivity, 19% on 8 values (mark 20%); wurtzites' optical permittivity, 12% on 11 values (mark 10%) and 37% on 5 changes with doping (mark 50%), which misses.", "For AlN and its alloys alone, the sizes were off by these amounts: static permittivity −35 to +15% (9 values); constants e −13 to +24% (14 values); constants d −22 to +28% (9 values); coupling −4 to +94% (7 values); stiffness −16 to +14% (19 values); optical permittivity −6 to −3% (3 values).", "Most alloys' measured values are films' or resonators', and laboratories differ by up to about half, so that error may not all be the method's. Strained films, GaN's piezoelectric constants and hosts other than AlN, GaN and ZnO weren't checked against measurements.", "Against denser k-meshes, in three alloys, the semilocal permittivities, stiffnesses and e33 moved by 0.2% at most, and the shears' e by under 2%.", "In 8 polar cells VASP, along our DFT code's patterns of shifts, differed on average by 12.6% in the ions' part of ε33, 1.2% in e33 and 0.3% in C33.", "In 12 nitride alloys, the standard deviation between two or three quasi-random arrangements was 0 to 8% in e33, 1 to 12% in d33f and 0 to 5% in ε33."], "phases": {"wurtzite": {"static_permittivity_33": {"r²SCAN+rVV10": 11.16, "r²SCAN": 11.19, "PBEsol": 11.88, "LDA": 11.69}, "static_permittivity_11": {"r²SCAN+rVV10": 9.19, "r²SCAN": 9.21, "PBEsol": 9.76, "LDA": 9.59}, "optical_permittivity_33": {"r²SCAN+rVV10": 5.15, "r²SCAN": 5.13, "PBEsol": 5.63, "LDA": 5.58}, "optical_permittivity_11": {"r²SCAN+rVV10": 4.95, "r²SCAN": 4.93, "PBEsol": 5.38, "LDA": 5.34}, "e33_C_per_m2": {"r²SCAN+rVV10": 1.49, "r²SCAN": 1.41, "PBEsol": 1.56, "LDA": 1.68}, "e31_C_per_m2": {"r²SCAN+rVV10": -0.79, "r²SCAN": -0.77, "PBEsol": -0.79, "LDA": -0.82}, "e15_C_per_m2": {"r²SCAN+rVV10": -0.48, "r²SCAN": -0.47, "PBEsol": -0.48, "LDA": -0.49}, "d33f_pm_per_V": {"r²SCAN+rVV10": 5.08, "r²SCAN": 4.77, "PBEsol": 5.77, "LDA": 6.07}, "e31f_C_per_m2": {"r²SCAN+rVV10": -1.5, "r²SCAN": -1.42, "PBEsol": -1.58, "LDA": -1.71}, "thickness_coupling_kt2_percent": {"r²SCAN+rVV10": 7.1, "r²SCAN": 6.4, "PBEsol": 7.9, "LDA": 9.0}, "C33_GPa": {"r²SCAN+rVV10": 294, "r²SCAN": 296, "PBEsol": 271, "LDA": 277}, "C11_GPa": {"r²SCAN+rVV10": 340, "r²SCAN": 340, "PBEsol": 319, "LDA": 332}, "C12_GPa": {"r²SCAN+rVV10": 171, "r²SCAN": 168, "PBEsol": 165, "LDA": 174}, "C13_GPa": {"r²SCAN+rVV10": 140, "r²SCAN": 137, "PBEsol": 137, "LDA": 147}, "C44_GPa": {"r²SCAN+rVV10": 79, "r²SCAN": 79, "PBEsol": 73, "LDA": 76}, "sound_speed_along_c_km_per_s": {"r²SCAN+rVV10": 9.53, "r²SCAN": 9.55, "PBEsol": 9.2, "LDA": 9.26}, "gap_eV": {"r²SCAN+rVV10": 3.96, "r²SCAN": 3.98, "PBEsol": 3.52, "LDA": 3.49, "HSE06": 4.86}, "lattice_constants_A": {"r²SCAN+rVV10": [3.164, 5.167], "r²SCAN": [3.166, 5.179], "PBEsol": [3.17, 5.162], "LDA": [3.148, 5.112]}, "what_explains_them_in_r²SCAN+rVV10": {"c_over_a": 1.633, "mean_u": 0.3799, "least_and_most_buckling_of_a_column_A": [0.45, 0.72], "volume_per_cation_site_A3": 22.39, "density_g_per_cm3": 3.483, "by_element": {"Al": {"coordination": 4.0, "bond_A": 1.886, "bader_charge_e": 2.5, "born_charge_11_33_e": [2.62, 2.73], "shift_against_N_pm_per_MV_per_cm": 0.22, "shift_against_N_pm_per_percent_of_strain": 0.64}, "Sc": {"coordination": 4.0, "bond_A": 2.049, "bader_charge_e": 1.86, "born_charge_11_33_e": [3.04, 3.14], "shift_against_N_pm_per_MV_per_cm": 0.32, "shift_against_N_pm_per_percent_of_strain": 1.89}, "N": {"coordination": 3.8, "bond_A": 1.923, "bader_charge_e": -2.29, "born_charge_11_33_e": [-2.76, -2.87]}}, "mean_stress_in_the_plane_GPa": -10.1, "effective_polar_frequency_11_33_per_cm": [638, 557], "ions'_part_of_the_permittivity_33": {"linear": 6.01, "between fields of ±1 MV/cm": 6.0}, "with_the_ions_clamped": {"e33_C_per_m2": -0.72, "C33_GPa": 410}, "ions'_part_of_e33_C_per_m2": {"linear": 2.21, "between strains of ±0.5%": 2.21}}}}, "changes": {"from": "AlN with Sc on 33.3% of the cation sites, as a (0001) film at 0% biaxial strain", "the wurtzite phase's static permittivity along c": {"r²SCAN+rVV10": -1.77, "r²SCAN": -1.7, "PBEsol": -2.03, "LDA": -2.08, "methods_agree_on_the_sign": "yes"}, "the wurtzite phase's e33, in C/m²": {"r²SCAN+rVV10": -1.03, "r²SCAN": -1.01, "PBEsol": -1.13, "LDA": -1.18, "methods_agree_on_the_sign": "yes"}, "the wurtzite phase's d33 with its plane clamped, in pm/V": {"r²SCAN+rVV10": -6.98, "r²SCAN": -6.58, "PBEsol": -8.78, "LDA": -9.28, "methods_agree_on_the_sign": "yes"}, "the wurtzite phase's thickness coupling kt², in %": {"r²SCAN+rVV10": -13.9, "r²SCAN": -13.0, "PBEsol": -16.2, "LDA": -17.5, "methods_agree_on_the_sign": "yes"}, "the wurtzite phase's C33, in GPa": {"r²SCAN+rVV10": 85, "r²SCAN": 83, "PBEsol": 86, "LDA": 90, "methods_agree_on_the_sign": "yes"}}, "r²SCAN+rVV10_structure_of_the_wurtzite_phase": {"cell_A": [[9.491, 0.0, 0.0], [0.0, 10.959, 0.0], [0.0, 0.0, 10.335]], "fractional_positions": {"Al": "0.9986 0.0092 0.9983; 0.1657 0.2452 0.9993; 0.9976 0.1610 0.2481; 0.9941 0.0069 0.5020; 0.1556 0.2528 0.5014; 0.9952 0.1686 0.7502; 0.1620 0.4136 0.7510; 0.9943 0.6712 0.2595; 0.1587 0.9243 0.2561; 0.9921 0.4973 0.5095; 0.9942 0.6676 0.7448; 0.1596 0.9201 0.7492; 0.3322 0.1684 0.2588; 0.5060 0.4098 0.2544; 0.5095 0.2497 0.4946; 0.3356 0.4950 0.0052; 0.5022 0.7472 0.9962; 0.5087 0.9202 0.2576; 0.5117 0.7507 0.5048; 0.5057 0.9133 0.7436; 0.8321 0.2471 0.9949; 0.6710 0.1619 0.2578; 0.6743 0.9985 0.5015; 0.8333 0.2485 0.5041; 0.6729 0.1634 0.7434; 0.8320 0.4137 0.7475; 0.6614 0.4991 0.9959; 0.8374 0.9206 0.2571; 0.6750 0.5009 0.5055; 0.8313 0.7516 0.5050; 0.6724 0.6684 0.7467; 0.8380 0.9202 0.7447", "Sc": "0.1612 0.4109 0.2467; 0.9960 0.4951 0.9881; 0.1559 0.7548 0.0041; 0.1611 0.7534 0.4956; 0.3340 0.9961 0.0076; 0.5036 0.2526 0.0072; 0.3373 0.0012 0.4870; 0.3307 0.1637 0.7413; 0.5060 0.4151 0.7465; 0.3382 0.6711 0.2398; 0.3352 0.4958 0.4940; 0.3335 0.6700 0.7558; 0.6695 0.9994 0.9976; 0.8302 0.4124 0.2520; 0.8293 0.7536 0.9957; 0.6675 0.6688 0.2524", "N": "0.9977 0.0010 0.1857; 0.1648 0.2323 0.1838; 0.9948 0.1683 0.4355; 0.1480 0.4144 0.4451; 0.9993 0.0064 0.6862; 0.1496 0.2545 0.6845; 0.9992 0.1720 0.9364; 0.1795 0.4071 0.9390; 0.9955 0.5151 0.1865; 0.1532 0.7601 0.2086; 0.9835 0.6575 0.4432; 0.1492 0.9292 0.4353; 0.9978 0.4997 0.6978; 0.1531 0.7566 0.6977; 0.9949 0.6656 0.9237; 0.1550 0.9283 0.9325; 0.3359 0.0002 0.2187; 0.5035 0.2432 0.2098; 0.3302 0.1871 0.4438; 0.5213 0.4126 0.4386; 0.3331 0.9832 0.6894; 0.5140 0.2406 0.6770; 0.3282 0.1684 0.9413; 0.4974 0.4250 0.9433; 0.3450 0.4875 0.1916; 0.5072 0.7693 0.1759; 0.3491 0.6755 0.4417; 0.5210 0.9097 0.4389; 0.3213 0.4949 0.6916; 0.5144 0.7519 0.6859; 0.3362 0.6609 0.9626; 0.5008 0.9036 0.9254; 0.6712 0.0009 0.2019; 0.8329 0.2361 0.1811; 0.6728 0.1628 0.4419; 0.8330 0.4126 0.4541; 0.6706 0.9988 0.6875; 0.8338 0.2491 0.6881; 0.6742 0.1703 0.9254; 0.8153 0.4078 0.9328; 0.6564 0.4942 0.1789; 0.8427 0.7606 0.1970; 0.6713 0.6647 0.4524; 0.8373 0.9167 0.4438; 0.6815 0.5076 0.6866; 0.8341 0.7548 0.6907; 0.6561 0.6593 0.9318; 0.8468 0.9264 0.9264"}}, "run_times": ["one phase's search with PET-MAD, and its r²SCAN+rVV10 relaxations in our DFT code (96 atoms): 167 s on 4 vCPUs (AMD EPYC).", "one phase's search with PET-MAD, and its r²SCAN+rVV10 relaxations in our DFT code (96 atoms): 138 s on 8 vCPUs (AMD EPYC).", "one phase's r²SCAN+rVV10 relaxations in our DFT code as a clamped film, with starts and steps from PET-MAD (96 atoms): 153 s on 4 vCPUs (AMD EPYC).", "r²SCAN+rVV10 relaxations and responses to fields and strains, for 1 phase, in our DFT code (96 atoms): 1,080 s on 8 vCPUs (AMD EPYC).", "the phases relaxed again in r²SCAN, in our DFT code, with steps from PET-MAD (96 atoms): 142 s on 4 vCPUs (Intel Xeon).", "r²SCAN relaxations and responses to fields and strains, for 1 phase, in our DFT code (96 atoms): 683 s on 8 vCPUs (AMD EPYC).", "the phases relaxed again in PBEsol, in our DFT code, with steps from PET-MAD (96 atoms): 117 s on 4 vCPUs (Intel Xeon).", "PBEsol relaxations and responses to fields and strains, for 1 phase, in our DFT code (96 atoms): 375 s on 8 vCPUs (AMD EPYC).", "the phases relaxed again in LDA, in our DFT code, with steps from PET-MAD (96 atoms): 129 s on 4 vCPUs (Intel Xeon).", "LDA relaxations and responses to fields and strains, for 1 phase, in our DFT code (96 atoms): 406 s on 8 vCPUs (AMD EPYC).", "HSE06 single points in our DFT code, with a search for lower electronic states (96 atoms): 13 s on one H200."]}